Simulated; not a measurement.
{"formula": "Li4CuH5", "space_group": "R-3m", "property": "spin–orbit splittings at the band edges", "method": {"name": "r²SCAN with spin–orbit coupling", "program": "dft", "known_error": "In our tests on 11 semiconductors with no atom heavier than tellurium, r²SCAN's split-off energies were typically 5% under the measured ones (in Carrier and Wei, arXiv:cond-mat/0403409), while its gaps are usually too narrow, and its spin splittings have had only one test against measurement (Sakano et al., arXiv:1205.3005)."}, "notes": ["The bands, and so the gap, were made self-consistent with spin–orbit coupling, with no atom moved.", "The crystal has an inversion, which with time reversal keeps every level twofold, so no band's spins are split.", "Coordinates of k are in the reciprocal axes of the conventional cell.", "The remaining notes are on the crystal's structure and ground state.", "The gap in r²SCAN is typically 20 to 30% too narrow, by our tests."], "values": {"r²SCAN_gap_without_the_coupling_eV": 1.38, "r²SCAN_gap_with_the_coupling_eV": 1.38, "valence_top_at": "zone-boundary point k = (0, 0.5, 1)", "conduction_bottom_at": "zone-boundary point k = (0, 0.5, 1)", "valence_spin_splitting_meV": 0, "valence_spin_splitting_coefficient_α_eV_Å": 0, "conduction_spin_splitting_meV": 0, "conduction_spin_splitting_coefficient_α_eV_Å": 0}, "structure": {"cell": {"a": 2.789, "c": 34.445}, "sites": [["Li", "6c", 0, 0, 0.2003], ["Li", "6c", 0, 0, 0.3991], ["Cu", "3a", 0, 0, 0], ["H", "3b", 0, 0, 0.5], ["H", "6c", 0, 0, 0.0993], ["H", "6c", 0, 0, 0.3034]], "relaxed_in": "r²SCAN", "starting_structure": "a calculated one from the Alexandria database"}, "ground_state": {"method": "r²SCAN", "program": "dft", "energy_above_hull_meV_per_atom": 62, "magnetic_order": "none"}, "notes_on_the_results": {"notes": ["Without the coupling, neither edge is a threefold level that lies clear of the other bands, so no split-off energy is given."]}, "run_times": {"this_property": ["r²SCAN+SOC single point with band energies (10 atoms, 128 k-points, with a search for the band edges over many further k-points): 5 s on 16 vCPUs (Intel Xeon)."]}}